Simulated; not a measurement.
{"formula": "MgNi4Sn5", "space_group": "C2/m", "property": "optical response and colour of a metal", "method": {"name": "r²SCAN", "program": "dft", "known_error": "In our tests on 21 metals, its reflectance near 633 nm missed the measured one by 4 percentage points in the median, but by 19 to 28 in copper, TiN and AuAl₂, and in an earlier test by 38 in VN."}, "notes": ["The spectrum is that of independent particles, without local fields or spin–orbit coupling. The free electrons' damping isn't calculated, but taken as 0.1 eV. The transitions between bands are smeared by 0.1 eV, and their lifetimes, which would smooth peaks and dips, are left out.", "A reflectance is a flat surface's at normal incidence, and the colour is that of its mirror reflection in daylight. They and ε are means over polarisations. The film is free-standing and has that mean ε, and the sunlight is AM1.5G. The sphere is far smaller than the wavelength, and a value for a range is a mean over photon energy. The dip is the lowest clear local minimum from 390 to 750 nm, and its place is only rough.", "The lowest plasmon is taken as the first energy at which ε₁ rises through zero with an ε₂ under 2, or under 5 if that zero is sharp. The strongest peak of energy loss can lie far higher. Over 8 eV ε₁ often grazes zero, so the plasmon can be many eV wide, and another zero could have counted. Its energy hasn't been tested against measurement.", "The remaining notes are on the crystal's structure and ground state.", "r²SCAN puts grey tin, the reference for Sn, about 0.1 eV per atom too far below white tin, the metal (against the real difference in Mehl et al., arXiv:2010.07168). So a metal's formation energy can be about 0.1 eV too high for each Sn atom, as our fit to measured intermetallics also finds, with a wide scatter. That changes its energy above the hull only where elemental Sn is a competing phase."], "values": {"unscreened_plasma_energy_of_free_electrons_eV": 4.12, "least_unscreened_plasma_energy_over_polarisations_eV": 3.78, "polarisation_of_plasmon_and_onset": "in the direction in which the crystal conducts best", "lowest_plasmon_eV": 14.61, "interband_onset_eV": null, "reflectance_percent": {"450 nm": 46, "550 nm": 58, "633 nm": 61, "650 nm": 61}, "permittivity_at_633_nm": {"ε1": -6.3, "ε2": 21}, "dip_in_reflectance": {"wavelength_nm": 400, "reflectance_percent": 40}, "interband_ε2": {"0.5 eV": 80, "0.75 eV": 56, "1 eV": 43, "1.25 eV": 36, "1.5 eV": 31, "2 eV": 20, "3 eV": 11, "5 eV": 8.9}, "plasmonic_quality_−ε1/ε2_at_633_nm": 0.3, "colour_CIELAB": {"L*": 81, "a*": -1, "b*": 11, "C*": 11}, "sunlight_absorbed_by_an_opaque_piece_percent": 38, "daylight_through_a_10_nm_film_percent": 25, "width_of_hyperbolic_range_eV": 0.0, "absorption_of_a_small_sphere_in_water_um2_per_um3": {"400 to 700 nm": 18, "700 to 1350 nm": 4.3}, "mean_interband_ε2_from_800_to_2500_nm": 46}, "structure": {"cell": {"a": 12.906, "b": 4.391, "c": 6.294, "beta": 91.61}, "sites": [["Mg", "2a", 0, 0, 0], ["Ni", "4i", 0.1658, 0, 0.752], ["Ni", "4i", 0.4924, 0, 0.2535], ["Sn", "2c", 0, 0, 0.5], ["Sn", "4i", 0.3313, 0, 0.5094], ["Sn", "4i", 0.3363, 0, 0.9892]], "relaxed_in": "r²SCAN", "starting_structure": "a calculated one from the Alexandria database"}, "ground_state": {"method": "r²SCAN", "program": "dft", "energy_above_hull_meV_per_atom": 94, "magnetic_order": "none"}, "notes_on_the_results": {"notes": ["The free electrons' plasma energy is 4.12 eV (4.3 along b, 4.3 perpendicular to the ab plane and 3.8 along a). The plasmon is given for light polarised in the direction in which the crystal conducts best. That polarisation's ε₁ first rises through zero at 2.82 eV, but with an ε₂ of 11 that is too damped to count as a plasmon. The lowest zero that is sharp, or has little loss, is the plasmon at 14.61 eV.", "Up to 8 eV, the mean ε₂ of the transitions between bands has a local peak of 18 at 3.9 eV. For light polarised in the direction in which the crystal conducts best, the ε₂ of the transitions between bands is already over 1 at 0.3 eV, the lowest energy that is looked at, so no onset is given. A clear window, in which it stays under 1 just above the plasmon, is looked for only where the plasmon lies under 5 eV.", "Between 0.5 and 5 eV, a small sphere of it in water absorbs with its most prominent peak at 2.92 eV, where its cross-section for each volume is 24 μm² per μm³ and ε is 0.07 + 11i for the polarisation that absorbs most. By 5 eV that cross-section has risen further, to 57. The sphere's plasmon needs ε₁ near −3.5 and a small ε₂.", "From 2.71 eV to 2.95 eV, ε₁ is negative for one polarisation and positive for another, and that is the widest of several such stretches. But to count as hyperbolic it has to be larger in size than ε₂ in both, and no such range is 0.05 eV wide. Within that stretch it comes nearest at 2.84 eV, where ε is −1.1 + 11i at 23° from c and 1.1 + 12i at 21° from a."]}, "run_times": {"this_property": ["r²SCAN single point with independent-particle optics (10 atoms, 360 k-points, 180-point k-mesh for the optics, 150 bands, k·p interpolation between the k-points): 67 s on 16 vCPUs (Intel Xeon)."]}}